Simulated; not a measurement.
{"formula": "Zn2MnSbO6", "space_group": "P1", "property": "dielectric response", "method": {"name": "r²SCAN+U (U = 1.7 eV on Mn) finite displacements for the vibrations and the Born charges, by forces and Berry phases, and HSE06 perturbation theory for the electronic permittivity, at 0 K, in its magnetic order", "program": "dft", "known_error": "In our tests of this method on magnetic insulators in which HSE06 gave a value, most of them with a U, the electronic permittivity was typically 5% from the measured one (12 crystals, whose mean errors reached 10%), and the static one typically 7% (15, many measured at room temperature, whose mean errors reached 21%)."}, "notes": ["The indices and the reflectance, at normal incidence, hold well below the gap and above the vibrations, and the polarisability is by Clausius and Mossotti's relation. A single permittivity is a mean over directions, and the single index and the reflectance follow from the mean electronic permittivity. The principal indices are listed lowest first, and the birefringence is their spread.", "Tensors have x along a and y in the plane of a and b, and a Born tensor is that of the atom at its site's listed position, with a row for each direction of the field. An element's sites are numbered in the structure's order.", "The listed frequencies are harmonic, at Γ and transverse, with each degenerate set given once. Stability away from Γ wasn't calculated.", "The static permittivity is for a cell that keeps its shape, so it leaves out any part from a piezoelectric strain.", "The values leave out spin–orbit coupling.", "The remaining notes are on the crystal's structure and ground state.", "In our tests on oxides, the gap in r²SCAN with a U missed measured ones by 0.5 eV on average, and was about as often too wide as too narrow.", "r²SCAN+U can choose the wrong magnetic order, or give one to a crystal that really has none."], "caution": "Some of these results are doubtful; see the notes after them.", "structure": {"cell": {"a": 5.074, "b": 5.203, "c": 5.343, "alpha": 63.14, "beta": 89.91, "gamma": 62.11}, "sites": [["Zn", "1a", 0, 0, 0], ["Zn", "1a", 0.4829, 0.0186, 0.4925], ["Mn", "1a", 0.267, 0.4602, 0.8409], ["Sb", "1a", 0.7694, 0.4551, 0.3479], ["O", "1a", 0.046, 0.2935, 0.1195], ["O", "1a", 0.1568, 0.2933, 0.6281], ["O", "1a", 0.3894, 0.5625, 0.1153], ["O", "1a", 0.5261, 0.5789, 0.6158], ["O", "1a", 0.6765, 0.9191, 0.1515], ["O", "1a", 0.8644, 0.9902, 0.6202]], "relaxed_in": "r²SCAN+U (U = 1.7 eV on Mn)", "starting_structure": "a calculated one from the Alexandria database"}, "values": {"static_permittivity": 15.2, "electronic_permittivity": 4.49, "ionic_permittivity": 10.7, "refractive_index": 2.12, "principal_refractive_indices": [2.024, 2.154, 2.176], "birefringence": 0.152, "reflectance_below_the_gap": 0.129, "electronic_polarisability_Å3_per_formula_unit": 13.8, "static_permittivity_tensor": [[13.0, -0.5, 0.6], [-0.5, 12.3, -0.7], [0.6, -0.7, 20.4]], "electronic_permittivity_tensor": [[4.64, 0.18, -0.13], [0.18, 4.38, 0.22], [-0.13, 0.22, 4.45]], "born_charges_e": [{"site": "Zn1", "mean": 2.33, "tensor": [[2.4, 0.04, -0.08], [0.14, 2.38, -0.12], [-0.09, 0.09, 2.2]]}, {"site": "Zn2", "mean": 2.32, "tensor": [[2.33, 0.1, 0], [0.01, 2.49, 0.18], [-0.05, 0, 2.15]]}, {"site": "Mn", "mean": 3.46, "tensor": [[3.59, 0.63, -0.18], [0.04, 3.17, 0.33], [-0.32, 0.33, 3.62]]}, {"site": "Sb", "mean": 5.13, "tensor": [[5.42, -0.73, -0.07], [0.48, 4.66, 0.45], [0.3, 0.39, 5.29]]}, {"site": "O1", "mean": -2.24, "tensor": [[-2.46, 0.29, 0.65], [0.25, -2.0, -0.47], [0.63, -0.53, -2.26]]}, {"site": "O2", "mean": -2.23, "tensor": [[-2.38, -0.34, -0.69], [-0.4, -2.07, -0.6], [-0.63, -0.61, -2.23]]}, {"site": "O3", "mean": -2.26, "tensor": [[-2.29, -0.26, -0.8], [-0.35, -2.14, -0.34], [-1.01, -0.25, -2.37]]}, {"site": "O4", "mean": -2.22, "tensor": [[-2.54, 0.37, 0.95], [0.17, -1.94, -0.13], [0.99, -0.11, -2.17]]}, {"site": "O5", "mean": -2.13, "tensor": [[-2.02, -0.03, 0.32], [-0.09, -2.32, 0.29], [0.42, 0.38, -2.05]]}, {"site": "O6", "mean": -2.15, "tensor": [[-2.04, -0.07, -0.11], [-0.24, -2.22, 0.39], [-0.23, 0.31, -2.19]]}], "infrared_active_frequencies_cm-1": [103, 134, 161, 171, 193, 213, 218, 233, 261, 265, 286, 297, 327, 341, 387, 423, 444, 462, 485, 503, 521, 539, 565, 606, 639, 656, 708], "permittivity_that_each_adds": [0.41, 2.07, 0.03, 0.27, 0.33, 0.11, 1.08, 0.27, 0.23, 1.18, 0.15, 0.91, 0.16, 0.03, 0.51, 0.41, 0.4, 0.5, 0.31, 0.48, 0.08, 0.0, 0.08, 0.41, 0.2, 0.09, 0.01], "other_optical_frequencies_cm-1": [], "highest_polar_longitudinal_frequency_cm-1": 754}, "ground_state": {"method": "r²SCAN+U", "program": "dft", "energy_above_hull_meV_per_atom": 41, "magnetic_order": "antiferromagnetic"}, "notes_on_the_results": {"notes": ["Those differ slightly, which adds to the error of any difference between the runs, and can by itself fail a check.", "Perturbation theory here doesn't take r²SCAN with spin, so the electronic permittivity is HSE06's, on the same structure. The field's k-mesh was a little too coarse. So HSE06's response is corrected by half of the change that PBEsol+U shows from that mesh to a converged one, since HSE06's electronic permittivity changed by about that share in our tests. Uncorrected, the mean electronic permittivity is 4.44.", "Of the 10.7 that the ions add to the mean permittivity, 2.07 comes from the vibration at 134 cm⁻¹ (kinetic energy 62% Zn and 25% O), 1.18 from that at 265 cm⁻¹ (62% O, 15% Sb, 13% Mn and 11% Zn) and 1.08 from that at 218 cm⁻¹ (51% O, 26% Mn and 16% Zn). The lowest vibration that adds 0.1 or more is at 103 cm⁻¹ (82% Zn), and adds 0.41. The polar vibrations' mean frequency, weighted by what each adds and taken over inverse squares, is 206 cm⁻¹.", "The lowest optical vibration's kinetic energy is 82% Zn, and the highest one's 99% O.", "For comparison, the crystal was relaxed again and calculated wholly in PBEsol, with a U of 3.9 eV on Mn. Its volume there is 0.3% larger. Its gap on the k-mesh is then 1.37 eV. That gives a mean electronic permittivity of 5.72 and a static one of 16.6, with the lowest vibration at 101 cm⁻¹. That relaxation, and any run in PBEsol with phonons or Berry phases, count in this record's times, but not in its values."]}, "run_times": {"this_property": ["r²SCAN+U finite-difference Γ-point phonons with their ground state (20 atoms, 72 k-points, spin-polarised): 8.3 min on 16 vCPUs (AMD EPYC).", "r²SCAN+U single point with Berry-phase polarisation, 61 runs (20 atoms, 144 k-points, spin-polarised): 22 s to 1.9 min each on 16 vCPUs, summing to 46 min.", "HSE06 single point (20 atoms, 24 k-points, spin-polarised): 4.6 min on 16 vCPUs (Intel Xeon).", "HSE06 DFPT permittivity and Born charges with their ground state (20 atoms, 24 k-points, spin-polarised): 17 min on 32 vCPUs (Intel Xeon).", "PBEsol+U single point, 6 runs (20 atoms, spin-polarised): from 7 s (24 k-points, light settings) to 23 s (48 k-points) on 4 vCPUs, summing to 92 s.", "PBEsol+U single point, 2 runs (20 atoms, 192 k-points, spin-polarised): 28 to 33 s each on 16 vCPUs.", "PBEsol+U search for the lowest filling of the orbitals, 3 runs (20 atoms, 12 k-points, spin-polarised, light settings): 4 to 9 s each on 4 vCPUs (AMD EPYC), summing to 21 s.", "PBEsol+U single point with band energies, 6 runs (20 atoms, 192 k-points, spin-polarised): from 25 s (bands at 15 k-points) to 60 s (bands at 153 k-points) on 16 vCPUs, summing to 4.0 min.", "PBEsol+U DFPT permittivity and Born charges with their ground state (20 atoms, 24 k-points, spin-polarised): 72 s on 16 vCPUs (AMD EPYC).", "PBEsol+U DFPT permittivity and Born charges with their ground state (20 atoms, 108 k-points, further k-points of its own for the field's response, spin-polarised): 1.9 min on 16 vCPUs (Intel Xeon).", "PBEsol+U relaxation (20 atoms, 48 k-points, spin-polarised, 5 steps): 16 s on 16 vCPUs (AMD EPYC).", "PBEsol+U DFPT Γ-point phonons, permittivity and Born charges with their ground state (20 atoms, 108 k-points, further k-points of its own for the field's response, spin-polarised): 5.5 min on 16 vCPUs (Intel Xeon).", "Together these used 29 vCPU-hours."]}}